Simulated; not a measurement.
{"formula": "Fe2Ni3Pd2", "space_group": "C2/m", "property": "Bader charges", "method": {"name": "r²SCAN, with Bader's analysis of the density", "program": "our DFT code", "known_error": "In our tests on over 100 crystals, our DFT code's and VASP's mean charges of an element differed by 0.01 e in the median, and by about 0.3 e at most, in perchlorates, where our DFT code's match a calculation with all the electrons."}, "notes": ["A Bader charge is not an oxidation state: in a salt it's usually smaller, and in an alloy it also counts how the atoms share the space.", "Our own script averages the atoms' charges, and gives any maximum of the density on a bond between two like atoms of a non-metal or metalloid to those atoms.", "Electrons between the atoms, as in an electride, count as an atom's unless the density has a maximum there.", "The remaining notes are on the crystal's structure and ground state.", "r²SCAN puts the magnetic metals Cr, Fe and Co too low in energy beside many of their compounds, so one that has been made can seem unstable, most of all where that element is among its competing phases.", "r²SCAN can give a metal moments that are too large, or that the real one lacks, and can choose the wrong order."], "values": {"mean_charges_e": {"Fe": 0.55, "Ni": 0.0, "Pd": -0.55}, "mean_basin_volumes_Å3": {"Fe": 10.7, "Ni": 11.4, "Pd": 15.5}}, "structure": {"cell": {"a": 8.358, "b": 3.642, "c": 5.742, "beta": 97.62}, "sites": [["Fe", "4i", 0.1426, 0, 0.4143], ["Ni", "2a", 0, 0, 0], ["Ni", "4i", 0.2894, 0, 0.8506], ["Pd", "4i", 0.4246, 0, 0.2783]], "relaxed_in": "r²SCAN", "starting_structure": "a calculated one from the Alexandria database"}, "ground_state": {"method": "r²SCAN", "program": "our DFT code", "energy_above_hull_meV_per_atom": 108, "magnetic_order": "ferromagnetic"}, "run_times": {"this_property": ["Our DFT code, r²SCAN single point with Bader charges (7 atoms, 1,080 k-points, spin-polarised): 89 s on 16 vCPUs (Intel Xeon)."]}}